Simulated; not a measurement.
{"formula": "BaNb(BO3)2", "space_group": "R-3", "property": "relaxed structure and formation energy", "method": {"name": "r²SCAN", "program": "dft", "known_error": "On oxides and halides in our tests, it missed measured formation enthalpies by 0.07 eV per atom and volumes by 1% on average. Its competing phases and elements may have used one too. Put on one zero, their energies agreed within 0.13 meV per atom in nine of ten, but about one magnetic run in fifty ended in another state."}, "notes": ["A learned potential took the relaxation's first steps, and DFT finished it. No distortion of lower symmetry was looked for, except any that an order of spins or orbitals brings, so the crystal may be unstable against one.", "The hull is built from a list of measured and predicted phases of these elements, in the same method. Most of those were relaxed by a learned potential and then loosely by DFT, which in a few left the potential's cell as it was.", "In our tests the cohesive energies of 22 transition metals missed by 0.4 eV per atom on average, and a compound carries its elements' errors in proportion.", "The formation energy is relative to bcc Ba, bcc Nb, α-rhombohedral B and O₂ molecules.", "Our list of phases has no other structure of this formula, so none was compared.", "Its gap is called direct or indirect in the zone of the magnetic cell, which is twice as large as the crystal's primitive cell and folds its bands.", "r²SCAN can choose the wrong magnetic order, or give one to a crystal that really has none."], "caution": "Some of these results are doubtful; see the notes after them.", "values": {"formation_energy_eV_per_atom": -2.843, "energy_above_hull_meV_per_atom": 52, "cohesive_energy_eV_per_atom": 6.63, "band_gap_eV": 0.45, "gap_is_direct": false, "least_direct_gap_eV": 0.57, "density_g_per_cm3": 4.52, "volume_Å3_per_atom": 12.78, "magnetic_order": "antiferromagnetic", "kind_of_order_is_decided_in_this_method": false, "net_moment_μB_per_formula_unit": 0.0, "dimensions_of_bonding": 3, "is_polar": false, "nearest_neighbours_Å": {"B–O": 1.37, "Nb–O": 2.04, "Ba–O": 2.84}, "neighbours": {"Ba": "12 O (6 at 2.84 and 6 at 3.23 Å)", "Nb": "6 O at 2.04 Å [NbO₆ octahedron]", "B": "3 O at 1.37 Å", "O": "1 B at 1.37 Å, 1 Nb at 2.04 Å (B–O–Nb 140°) and 2 Ba at 2.84 and 3.23 Å"}, "shortest_distances_of_other_pairs_Å": {"Ba–B": 3.4}, "lowest_mixture_of_other_formulas": [{"formula": "BaB4O7", "space_group": "Pnma", "share_of_atoms": 0.568, "formation_energy_eV_per_atom": -2.807, "structure_is_from": "the Materials Project"}, {"formula": "BaNb2O6", "space_group": "P2_1/c", "share_of_atoms": 0.314, "formation_energy_eV_per_atom": -3.121, "structure_is_from": "the Materials Project"}, {"formula": "Ba9Nb10O30", "space_group": "P-1", "share_of_atoms": 0.097, "formation_energy_eV_per_atom": -3.124, "structure_is_from": "the Materials Project"}, {"formula": "NbB", "space_group": "Cmcm", "share_of_atoms": 0.021, "formation_energy_eV_per_atom": -0.851, "structure_is_from": "the Materials Project"}], "energy_above_that_mixture_meV_per_atom": 52}, "structure": {"cell": {"a": 5.197, "c": 16.386}, "sites": [["Ba", "3a", 0, 0, 0], ["Nb", "3b", 0, 0, 0.5], ["B", "6c", 0, 0, 0.2362], ["O", "18f", 0.0333, 0.4733, 0.9053]], "relaxed_in": "r²SCAN", "before_relaxation": {"source": "a calculated one from the Alexandria database", "space_group": "R-3", "cell": {"a": 5.225, "c": 16.874}, "sites": [["Ba", "3a", 0, 0, 0], ["Nb", "3b", 0, 0, 0.5], ["B", "6c", 0, 0, 0.2359], ["O", "18f", 0.0338, 0.4676, 0.9049]]}}, "notes_on_the_results": {"notes": ["The lowest orders that were compared lie within 1 meV per magnetic atom of each other, so in this method the crystal would order only below about 10 K, if at all, unless other pairs of spins couple more strongly.", "Through its 12 O, Ba shares edges with 6 Ba, 6 Nb and 6 B. Through its 6 O, Nb shares edges with 6 Ba, and corners with 6 B. Through its 3 O, B shares edges with 3 Ba, and corners with 3 Nb.", "The magnetic order is undecided, since the lowest states are too close to rank with confidence.", "The gap depends on the order: in r²SCAN and on the same k-points, another state, with a net moment of 1.0 μB per formula unit, has a gap that is 0.07 eV narrower.", "Without a U, the gap in r²SCAN of a compound with moments on an open d shell can be several times too narrow."]}, "run_times": {"relaxation_and_ground_state": ["The learned potential PET-MAD, first guess at the structure, which DFT may not use (10 atoms): 12 s on 4 vCPUs (AMD EPYC).", "r²SCAN single point, 6 runs (10 atoms): from 7 s (196 k-points, light settings) to 17 s (320 k-points, spin-polarised) on 4 vCPUs (AMD EPYC), summing to 65 s.", "r²SCAN single point, 6 runs (spin-polarised): from 8 s (20 atoms, 98 k-points, light settings) to 30 s (40 atoms, 64 k-points, light settings) on 16 vCPUs (AMD EPYC), summing to 92 s.", "r²SCAN relaxation, 2 runs (spin-polarised, 6 steps): 10 s (10 atoms, 196 k-points) and 24 s (20 atoms, 72 k-points) on 16 vCPUs (AMD EPYC).", "r²SCAN single point with band energies, 3 runs (20 atoms, 160 k-points, spin-polarised): from 22 s (bands at 66 k-points) to 87 s (bands at 298 k-points) on 16 vCPUs (AMD EPYC), summing to 2.2 min.", "Together these used 74 vCPU-minutes."]}}